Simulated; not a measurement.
{"formula": "C12H11Br2CuN3", "space_group": "P2_1", "property": "band gap", "method": {"name": "HSE06, without phonons or spin–orbit coupling", "program": "dft", "known_error": "In our tests on 44 magnetic insulators of 3d metals, HSE06 missed the measured gap, mostly an edge of absorption, by 0.7 eV on average, and was usually too wide."}, "notes": ["The least direct gap is taken within one spin.", "Excitations within a partly filled d shell can absorb light far below this gap.", "Coordinates of k are in the reciprocal axes of the conventional cell.", "The remaining notes are on the crystal's structure and ground state.", "r²SCAN binds monovalent Cu in halides too weakly against divalent Cu and the metal, by 0.3 to 0.5 eV for each Cu atom in our tests against measurement. So it makes the real CuCl, CuBr and CuI unstable, and halides with less Cu too stable.", "r²SCAN+rVV10 can choose the wrong magnetic order, or give one to a crystal that really has none."], "caution": "The crystal's structure or ground state is in some doubt; see the notes after the results.", "values": {"band_gap_eV": 2.71, "gap_type": "indirect", "valence_top_at": "Γ", "conduction_bottom_at": "zone-boundary point k = (0.5, 0, −0.5)", "least_direct_gap_eV": 2.75, "least_direct_gap_at": "zone-boundary point k = (0.5, 0, 0)", "sizes_of_the_largest_moments_within_atomic_spheres_μB": {"Cu": 0.68}}, "structure": {"cell": {"a": 8.812, "b": 6.471, "c": 11.109, "beta": 90.22}, "sites": [["Cu", "2a", 0.1254, -0.0047, 0.4403], ["C", "2a", 0.0234, 0.6361, 0.9207], ["C", "2a", 0.0652, 0.1174, 0.1829], ["C", "2a", 0.1314, 0.4472, 0.7209], ["C", "2a", 0.1708, 0.562, 0.9226], ["C", "2a", 0.223, 0.2026, 0.1827], ["C", "2a", 0.2251, 0.4633, 0.8208], ["C", "2a", 0.2461, 0.9686, 0.7028], ["C", "2a", 0.343, 0.054, 0.2309], ["C", "2a", 0.3903, 0.9981, 0.7533], ["C", "2a", 0.4056, 0.0345, 0.5565], ["C", "2a", 0.4382, 0.0545, 0.4323], ["C", "2a", 0.4933, 0.0419, 0.6616], ["N", "2a", 0.0099, 0.0252, 0.2827], ["N", "2a", 0.2566, 0.9916, 0.5831], ["N", "2a", 0.3254, 0.0308, 0.3587], ["H", "2a", 0.0251, 0.2098, 0.0008], ["H", "2a", 0.1396, 0.9379, 0.7469], ["H", "2a", 0.1695, 0.3711, 0.6398], ["H", "2a", 0.2259, 0.3434, 0.2374], ["H", "2a", 0.2415, 0.5795, 1.002], ["H", "2a", 0.2518, 0.2447, 0.0906], ["H", "2a", 0.3376, 0.3967, 0.8176], ["H", "2a", 0.3305, 0.9025, 0.1871], ["H", "2a", 0.3866, 0.5732, 0.3321], ["H", "2a", 0.4559, 0.1146, 0.2096], ["H", "2a", 0.4473, 0.5881, 0.5993], ["Br", "2a", 0.0997, 0.5606, 0.4327], ["Br", "2a", 0.4339, 0.9902, 0.9197]], "relaxed_in": "r²SCAN+rVV10", "starting_structure": "a measured one from the Crystallography Open Database"}, "ground_state": {"method": "r²SCAN+rVV10", "program": "dft", "energy_above_hull_meV_per_atom": 281, "band_gap_eV": 1.39, "magnetic_order": "ferromagnetic", "kind_of_order_is_decided_in_this_method": false}, "notes_on_the_results": {"notes": ["Both edges belong to the minority spin.", "The remaining notes are on the crystal's structure and ground state.", "The magnetic order is undecided, since the lowest states are too close to rank with confidence."]}, "run_times": {"this_property": ["HSE06 single point with band energies (58 atoms, 18 k-points, bands at 6 k-points, spin-polarised): 1.9 min on 32 vCPUs (AMD EPYC)."]}}